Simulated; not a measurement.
{"formula": "Tm3PbC", "space_group": "Pm-3m", "property": "optical response and colour of a metal", "method": {"name": "r²SCAN", "program": "our DFT code", "known_error": "In our tests on 21 metals, its reflectance near 633 nm missed the measured one by 4 percentage points in the median, but by 19 to 28 in copper, TiN and AuAl₂, and in an earlier test by 38 in VN."}, "notes": ["The spectrum is that of independent particles, without local fields or spin–orbit coupling. The free electrons' damping isn't calculated, but taken as 0.1 eV. The transitions between bands are smeared by 0.1 eV, and their lifetimes, which would smooth peaks and dips, are left out.", "A reflectance is a flat surface's at normal incidence, and the colour is that of its mirror reflection in daylight. They and ε are means over polarisations. The film is free-standing and has that mean ε, and the sunlight is AM1.5G. The sphere is far smaller than the wavelength, and a value for a range is a mean over photon energy.", "The 4f electrons of Tm are held in the core, so every transition from or to them is missing.", "The lowest plasmon is taken as the first energy at which ε₁ rises through zero with an ε₂ under 2, or under 5 if that zero is sharp. The strongest peak of energy loss can lie far higher. Over 8 eV ε₁ often grazes zero, so the plasmon can be many eV wide, and another zero could have counted. Its energy hasn't been tested against measurement.", "The remaining notes are on the crystal's structure and ground state.", "Tm is calculated as trivalent, with its 4f electrons held in the core, so their moment and levels are left out. Its PAW file is pslibrary's, regenerated with an added f projector that was set by agreement with VASP.", "The ground state's values with spin–orbit coupling are our DFT code's without it, plus the changes that VASP finds in r²SCAN, since our DFT code can't add it with our PAW files that hold 4f electrons in the core."], "values": {"unscreened_plasma_energy_of_free_electrons_eV": 3.54, "lowest_plasmon_eV": 8.35, "interband_onset_eV": null, "reflectance_percent": {"450 nm": 41, "550 nm": 47, "633 nm": 46, "650 nm": 46}, "permittivity_at_633_nm": {"ε1": 8.8, "ε2": 17}, "interband_ε2": {"0.5 eV": 2.4, "0.75 eV": 4.5, "1 eV": 13, "1.25 eV": 13, "1.5 eV": 16, "2 eV": 17, "3 eV": 11, "5 eV": 5.9}, "colour_CIELAB": {"L*": 74, "a*": -2, "b*": 6, "C*": 7}, "sunlight_absorbed_by_an_opaque_piece_percent": 55, "daylight_through_a_10_nm_film_percent": 27, "absorption_of_a_small_sphere_in_water_um2_per_um3": {"400 to 700 nm": 14, "700 to 1350 nm": 4.8}, "mean_interband_ε2_from_800_to_2500_nm": 10}, "structure": {"cell": {"a": 4.803}, "sites": [["Tm", "3c", 0, 0.5, 0.5], ["Pb", "1a", 0, 0, 0], ["C", "1b", 0.5, 0.5, 0.5]], "relaxed_in": "r²SCAN", "starting_structure": "a calculated one from the Materials Project"}, "ground_state": {"method": "r²SCAN", "program": "our DFT code", "energy_above_hull_meV_per_atom": 0, "magnetic_order_without_4f_moments": "none"}, "notes_on_the_results": {"notes": ["The mean ε₁ first rises through zero at 0.71 eV, but with an ε₂ of 7.5 that is too damped to count as a plasmon. The lowest zero that is sharp, or has little loss, is the plasmon at 8.35 eV.", "Up to 8 eV, the mean ε₂ of the transitions between bands has local peaks of 19 at 1.6 eV, 24 at 3.8 eV, 8.1 at 5.4 eV and 3.5 at 7.2 eV. It is already over 1 at 0.3 eV, the lowest energy that is looked at, so no onset is given. A clear window, in which it stays under 1 just above the plasmon, is looked for only where the plasmon lies under 5 eV.", "Between 0.5 and 5 eV, a small sphere of it in water absorbs with its most prominent peak at 4.88 eV, where its cross-section for each volume is 90 μm² per μm³ and ε is −3.2 + 5.8i. The sphere's plasmon needs ε₁ near −3.5 and a small ε₂."]}, "run_times": {"this_property": ["Our DFT code, r²SCAN single point with independent-particle optics (5 atoms, 9×9×9 k-mesh, 47 empty bands): 67 s on 4 vCPUs (AMD EPYC)."]}}